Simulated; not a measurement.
{"formula": "FeIr4Ga3", "space_group": "P4/mmm", "property": "magnetocrystalline anisotropy and orbital moments", "method": {"name": "r²SCAN with spin–orbit coupling, in the projected form, by second variation, summed by tetrahedra", "program": "dft", "known_error": "On 20 ferromagnetic metals in our tests, given their measured structures and orders, it had the measured easy direction for 16 and the anisotropy constant within a factor of two for 10, but another order can reverse its sign. r²SCAN has no unique form for spins that can tilt. On 60 random magnets with small cells, in the DFT code but with smearing, older PAW data and coarser k-meshes, the spin–orbit part in its multicollinear form, which we trust less, differed from the projected form's by a median of 21%, and had the other sign for 6. In the projected form, second variation came within 10% of self-consistent runs for 56 of the 58 of those that had both."}, "notes": ["These values belong to the calculated collinear order, which may well not be the real one, and another order would have others.", "The anisotropy field is 2K/M, the magnetic hardness is √(K/μ₀M²), and the bound on the energy product is for a coercivity as large as that field.", "With so heavy an element, second variation can be a third off a self-consistent result.", "The anisotropy is for 0 K, and includes the dipolar energy. We haven't tested the orbital moments against measurements.", "The remaining notes are on the crystal's structure and ground state.", "r²SCAN puts the magnetic metals Cr, Fe and Co too low in energy beside many of their compounds, so one that has been made can seem unstable, most of all where that element is among its competing phases.", "r²SCAN can give a metal moments that are too large, or that the real one lacks, and can choose the wrong order."], "caution": "The crystal's structure or ground state is in some doubt; see the notes after the results.", "structure": {"cell": {"a": 4.287, "c": 5.984}, "sites": [["Fe", "1a", 0, 0, 0], ["Ir", "4i", 0, 0.5, 0.2507], ["Ga", "1b", 0, 0, 0.5], ["Ga", "1c", 0.5, 0.5, 0], ["Ga", "1d", 0.5, 0.5, 0.5]], "relaxed_in": "r²SCAN", "starting_structure": "a calculated one from the Alexandria database"}, "values": {"anisotropy_constant_MJ_per_m3": 2.04, "anisotropy_energy_meV_per_magnetic_atom": 1.4, "easy_axis": "c", "direction_is_clear_of_the_k_point_error": true, "anisotropy_field_T": 10, "magnetic_hardness_parameter": 3.28, "bound_on_the_energy_product_kJ_per_m3": 48, "spin_magnetisation_T": 0.49, "orbital_moments_μB": {"spins along c": {"Fe": -0.004, "Ir": 0.039}, "spins along [110]": {"Fe": 0.067, "Ir": 0.028}}}, "ground_state": {"method": "r²SCAN", "program": "dft", "energy_above_hull_meV_per_atom": 6, "magnetic_order": "ferromagnetic", "kind_of_order_is_decided_in_this_method": false}, "notes_on_the_results": {"notes": ["Spin–orbit coupling is added to the collinear state by second variation. In r²SCAN the spin moments within atomic spheres are Fe 3.40, Ir 0.31 μB. The magnetic atoms are taken to be those of Fe.", "The easy axis is c. Spins at right angles to it, along [110], cost 1.40 meV per magnetic atom more, so K = 2.04 MJ/m³, to within about 0.16 from the k-points and how they are summed.", "In meV per magnetic atom, the energy along [110] less that along c is made of +1.46 from spin–orbit coupling in second variation with smearing, −0.04 from removing the smearing and −0.01 from the dipolar fields between the atoms (without a sample's shape). Half the change in each element's spin–orbit energy is Fe −0.92, Ir +2.53, Ga +0.02. That splits what two elements cause together equally between them, and would add up to the first part if second order were exact.", "Orbital moments are means over a site's atoms, projected on orthogonalised (Löwdin) atomic orbitals, in second variation, and positive where parallel to the atom's spin.", "The dipolar part is summed over the spin density of the run without spin–orbit coupling. It leaves out each atom's field on itself, taking an atom to be all the points that lie nearest to it. With touching spheres as the atoms, it would be −0.02 meV per magnetic atom, in place of −0.01.", "In its projected form, r²SCAN sees the spin density only along the direction that is being tested, so a tilt of the spins away from that direction has no exchange field.", "The finest k-mesh has 11,664 points. The directions' energies are summed on it by tetrahedra, which have no smearing but converge more slowly with the k-mesh. The density, the spin and orbital moments and the elements' shares have a Gaussian smearing of 0.1 eV. The PAW data and the cutoff, of 627 eV, are the defaults of the DFT code.", "The remaining notes are on the crystal's structure and ground state.", "The magnetic order is undecided, since the lowest states are too close to rank with confidence."]}, "run_times": {"this_property": ["r²SCAN single point (8 atoms, 432 k-points, spin-polarised): 35 s on 4 vCPUs (Intel Xeon).", "NumPy and SciPy, dipolar sum over the spin density: 6 s on 4 vCPUs (Intel Xeon).", "r²SCAN single point with force-theorem magnetic anisotropy, continued from the converged state, 2 runs (8 atoms, 432 k-points, spin-polarised): 4.6 min (3,456-point k-mesh for the non-self-consistent bands) and 9.6 min (11,664-point k-mesh for the non-self-consistent bands) on 4 vCPUs (Intel Xeon).", "Together these used 60 vCPU-minutes."]}}